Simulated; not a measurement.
{"formula": "CuGeTe4", "space_group": "C2/m", "property": "optical response and colour of a metal", "method": {"name": "r²SCAN+rVV10", "program": "dft", "known_error": "In our tests on 21 metals, its reflectance near 633 nm missed the measured one by 4 percentage points in the median, but by 19 to 28 in copper, TiN and AuAl₂, and in an earlier test by 38 in VN."}, "notes": ["The spectrum is that of independent particles, without local fields or spin–orbit coupling. The free electrons' damping isn't calculated, but taken as 0.1 eV. The transitions between bands are smeared by 0.1 eV, and their lifetimes, which would smooth peaks and dips, are left out.", "A reflectance is a flat surface's at normal incidence, and the colour is that of its mirror reflection in daylight. They and ε are means over polarisations. The film is free-standing and has that mean ε, and the sunlight is AM1.5G. The sphere is far smaller than the wavelength, and a value for a range is a mean over photon energy.", "The lowest plasmon is taken as the first energy at which ε₁ rises through zero with an ε₂ under 2, or under 5 if that zero is sharp. The strongest peak of energy loss can lie far higher. Over 8 eV ε₁ often grazes zero, so the plasmon can be many eV wide, and another zero could have counted. Its energy hasn't been tested against measurement."], "structure": {"cell": {"a": 12.665, "b": 4.086, "c": 7.015, "beta": 123.88}, "sites": [["Cu", "2a", 0, 0, 0], ["Ge", "2d", 0, 0.5, 0.5], ["Te", "4i", 0.1421, 0, 0.8266], ["Te", "4i", 0.3571, 0, 0.7]], "relaxed_in": "r²SCAN+rVV10", "starting_structure": "a calculated one from the Alexandria database"}, "values": {"unscreened_plasma_energy_of_free_electrons_eV": 6.79, "least_unscreened_plasma_energy_over_polarisations_eV": 5.96, "polarisation_of_plasmon_and_onset": "in the direction in which the crystal conducts best", "lowest_plasmon_eV": 17.44, "interband_onset_eV": null, "reflectance_percent": {"450 nm": 67, "550 nm": 81, "633 nm": 85, "650 nm": 85}, "permittivity_at_633_nm": {"ε1": -25, "ε2": 12}, "interband_ε2": {"0.5 eV": 110, "0.75 eV": 88, "1 eV": 56, "1.25 eV": 39, "1.5 eV": 29, "2 eV": 11, "3 eV": 7.3, "5 eV": 4.2}, "plasmonic_quality_−ε1/ε2_at_633_nm": 2.1, "colour_CIELAB": {"L*": 92, "a*": -2, "b*": 11, "C*": 11}, "sunlight_absorbed_by_an_opaque_piece_percent": 19, "daylight_through_a_10_nm_film_percent": 29, "width_of_hyperbolic_range_eV": 0.0, "absorption_of_a_small_sphere_in_water_um2_per_um3": {"400 to 700 nm": 18, "700 to 1350 nm": 1.8}, "mean_interband_ε2_from_800_to_2500_nm": 61}, "ground_state": {"method": "r²SCAN+rVV10", "program": "dft", "energy_above_hull_meV_per_atom": 98, "magnetic_order": "none"}, "notes_on_the_results": {"notes": ["The free electrons' plasma energy is 6.79 eV (7.5 nearly perpendicular to the bc plane, 6.8 along b and 6.0 at 10° from c). The plasmon is given for light polarised in the direction in which the crystal conducts best. That polarisation's ε₁ first rises through zero at 6.32 eV, but with an ε₂ of 3.9 that is too damped to count as a plasmon. With such a loss a zero counts only if its width is under a fifth of its energy, and this one's width is more than that energy. The lowest zero that is sharp, or has little loss, is the plasmon at 17.44 eV.", "Up to 8 eV, the mean ε₂ of the transitions between bands has local peaks of 8.1 at 3.4 eV and 5.6 at 6.8 eV. For light polarised in the direction in which the crystal conducts best, the ε₂ of the transitions between bands is already over 1 at 0.3 eV, the lowest energy that is looked at, so no onset is given. A clear window, in which it stays under 1 just above the plasmon, is looked for only where the plasmon lies under 5 eV.", "At 633 nm, depending on the polarisation, the reflectance runs from 82 to 88%, a contrast of 5 points by the unrounded values.", "The absorption of a small sphere of it in water has no strong, clear peak between 0.5 and 5 eV, but rises to 127 μm² per μm³ by 5 eV. The sphere's plasmon needs ε₁ near −3.5 and a small ε₂.", "From 5.80 eV to 6.69 eV, ε₁ is negative for one polarisation and positive for another. But to count as hyperbolic it has to be larger in size than ε₂ in both, and no such range is 0.05 eV wide. Within that stretch it comes nearest at 6.28 eV, where ε is −1.2 + 4.8i at 19° from a and 0.61 + 5.1i along b."]}, "run_times": {"this_property": ["r²SCAN+rVV10 single point with independent-particle optics (6 atoms, 384 k-points, 96-point k-mesh for the optics, 94 bands, k·p interpolation between the k-points): 76 s on 4 vCPUs (Intel Xeon)."]}}